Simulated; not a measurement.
{"formula": "La3Pd6Ag2", "space_group": "Im-3m", "property": "electric field gradients and quadrupole couplings", "method": {"name": "r²SCAN", "program": "our DFT code", "known_error": "In our tests on 74 crystals, 83 quadrupole couplings of various elements lay typically 10% from the measured ones, and within 25% four times in five, though small ones can be far off."}, "notes": ["The gradients are for atoms at rest. Vzz is the tensor's principal value of largest size. A coupling is the size of eQVzz/h, for the isotope's tabulated quadrupole moment Q (Stone, IAEA, INDC(NDS)-0833, 2021).", "The gradient at Pd is what is left of large parts that cancel. In our repeats of gradients over 0.3 × 10²¹ V/m² that passed our other checks, our DFT code's and VASP's sizes differed by over a quarter at 3 of 36 sites of Pd and 12 of 55 of Pt."], "caution": "Some of these results are doubtful; see the notes after them.", "values": {"sites": {"La": {"Vzz_1e21_V_per_m2": 6.44, "asymmetry": 0.0, "Vzz_axis": "along ⟨100⟩", "isotope": "139La", "quadrupole_coupling_size_MHz": 32.1, "highest_NQR_line_MHz": 6.88}, "Pd": {"Vzz_1e21_V_per_m2": 12.6, "asymmetry": 0.98, "isotope": "105Pd", "quadrupole_coupling_size_MHz": 201, "highest_NQR_line_MHz": 53.5}, "Ag": {"Vzz_1e21_V_per_m2": 16.5, "asymmetry": 0.0}}}, "structure": {"cell": {"a": 9.789}, "sites": [["La", "12e", 0.3028, 0, 0], ["Pd", "24h", 0, 0.3447, 0.3447], ["Ag", "8c", 0.25, 0.25, 0.25]], "relaxed_in": "r²SCAN", "starting_structure": "a calculated one from the Alexandria database"}, "ground_state": {"method": "r²SCAN", "program": "our DFT code", "energy_above_hull_meV_per_atom": 32, "magnetic_order": "none"}, "notes_on_the_results": {"notes": ["Among the atoms of La, Vzz lies along 3 different directions.", "At Pd and Ag, a coarser mesh of k-points may change the gradient by up to a quarter, or by 0.04 × 10²¹ V/m² where it is small.", "Where the asymmetry is near 1, Vzz's sign and axis say little."]}, "run_times": {"this_property": ["Our DFT code, r²SCAN single point with electric field gradients (22 atoms, 8×8×8 k-mesh): 27 s on 16 vCPUs (Intel Xeon).", "Our DFT code, r²SCAN single point with electric field gradients (22 atoms, 6×6×6 k-mesh): 54 s on 4 vCPUs (Intel Xeon).", "Together these used 11 vCPU-minutes."]}}